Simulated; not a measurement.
{"formula": "Na2ZnAsH", "space_group": "P2_1/m", "property": "orbital make-up of the electronic states", "method": {"name": "r²SCAN, with Löwdin's projections of the states", "program": "our DFT code", "known_error": "In our tests on 61 crystals, our DFT code and VASP agreed within 0.05 eV on a centre and 1 point on a share nine times in ten, but another choice of orbitals often changes a share by 10 to 60% of itself, and typically moves a centre by 0.1 eV, or by 0.3 for an early metal's d and 0.7 for a metal's p."}, "notes": ["Our DFT code projects the states on free atoms' orbitals, made orthogonal by Löwdin's method, and our own script averages over energy, so counts and shares are approximate.", "A shell's centre is the mean energy of the middle 80% of its filled states, over all its element's atoms, and its marks are the means around their 10% and 90% points. Its count includes its share of the bonds, so a formally empty shell has one too.", "In our tests against measurement (in arXiv:1505.05245 and arXiv:2007.11150), r²SCAN put the d states of Zn and Cd 1.6 to 3.2 eV too high.", "Energies are from the valence-band top, and states are counted down to −12 eV, or −17 for Zn 3d, As 4s and As 4p. A shell may have gaps between its marks, so its centre is a mean and needn't be a level. Weight in a distant band can pull a mark far out, and the centre too.", "The shares of the highest filled and the lowest empty state are means over any states that are degenerate with them. Those within 0.3 eV can differ, since a flatter band nearby can outweigh that state.", "The remaining notes are on the crystal's structure and ground state.", "The gap in r²SCAN is typically 20 to 30% too narrow, by our tests."], "caution": "Some of these results are doubtful; see the notes after them.", "values": {"filled_shells": {"Zn 3d": {"electrons_per_atom": 10.0, "centre_eV": -7.08, "lower_mark_eV": -7.4, "upper_mark_eV": -6.7}, "As 4s": {"electrons_per_atom": 1.8, "centre_eV": -10.24, "lower_mark_eV": -11.0, "upper_mark_eV": -6.4}, "As 4p": {"electrons_per_atom": 4.8, "centre_eV": -1.86, "lower_mark_eV": -4.5, "upper_mark_eV": -0.6}, "H 1s": {"electrons_per_atom": 1.6, "centre_eV": -3.99, "lower_mark_eV": -6.7, "upper_mark_eV": -1.2}}, "shares_within_0.3_eV_of_the_valence_band_top_percent": {"As 4p": 90, "Zn 3d": 3, "H 1s": 1, "the rest": 6}, "shares_within_0.3_eV_of_the_conduction_band_bottom_percent": {"As 4s": 7, "As 4p": 5, "H 1s": 1, "the rest": 87}, "shares_of_the_highest_filled_state_percent": {"As 4p": 92, "Zn 3d": 3, "the rest": 5}, "shares_of_the_lowest_empty_state_percent": {"As 4s": 13, "As 4p": 4, "H 1s": 1, "the rest": 82}}, "structure": {"cell": {"a": 6.328, "b": 4.128, "c": 7.265, "beta": 107.87}, "sites": [["Na", "2e", 0.1181, 0.25, 0.3796], ["Na", "2e", 0.2593, 0.25, 0.9527], ["Zn", "2e", 0.5801, 0.25, 0.6736], ["As", "2e", 0.638, 0.25, 0.3198], ["H", "2e", 0.8445, 0.25, 0.829]], "relaxed_in": "r²SCAN", "starting_structure": "a calculated one from the Alexandria database"}, "ground_state": {"method": "r²SCAN", "program": "our DFT code", "energy_above_hull_meV_per_atom": 0, "magnetic_order": "none"}, "notes_on_the_results": {"notes": ["The rest of the states lies in shells that aren't named, such as most elements' outer s, or in no orbital, as between the atoms. At the conduction-band bottom it is so large that the named shells are a poor description. Most metals' empty p shells aren't projected on, so their neighbours' counts and shares take in part of that weight."]}, "run_times": {"this_property": ["Our DFT code, r²SCAN single point with density of states (10 atoms, 96 k-points, 1,008-point k-mesh for the density of states): 11 s on 16 vCPUs (AMD EPYC)."]}}